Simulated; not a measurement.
{"formula": "Ag2PbCdF6", "space_group": "P2_1/c", "property": "electric field gradients and quadrupole couplings", "method": {"name": "r²SCAN", "program": "dft", "known_error": "In our tests on 74 crystals, 83 quadrupole couplings of various elements lay typically 10% from the measured ones, and within 25% four times in five, though small ones can be far off."}, "notes": ["The gradients are for atoms at rest. Vzz is the tensor's principal value of largest size. A site's number counts its element's sites in the structure's order.", "Spin–orbit coupling is left out, which can move the gradients at and beside Pb. In our tests it moved some heavy elements' by next to nothing, and Bi's in Bi₂Se₃ by over half.", "We haven't compared a gradient at Pb with measurement, so the known error doesn't cover it.", "The remaining notes are on the crystal's structure and ground state.", "r²SCAN puts Cu's and Ag's filled d levels too high, so such a compound's gap is typically 1 to 2 eV too narrow, and can close.", "With spin–orbit coupling a gap in r²SCAN is usually too narrow, so it needn't be nearer the real one than the gap without."], "caution": "Some of these results are doubtful; see the notes after them.", "structure": {"cell": {"a": 5.939, "b": 6.215, "c": 10.414, "beta": 124.04}, "sites": [["Ag", "4e", 0.2756, 0.0719, 0.7513], ["Pb", "2a", 0, 0, 0], ["Cd", "2d", 0.5, 0, 0.5], ["F", "4e", 0.1227, 0.0765, 0.2639], ["F", "4e", 0.2722, 0.6773, 0.0764], ["F", "4e", 0.4112, 0.1982, 0.0779]], "relaxed_in": "r²SCAN", "starting_structure": "a calculated one from the Alexandria database"}, "values": {"sites": {"Ag": {"Vzz_1e21_V_per_m2": -5.58, "asymmetry": 0.4, "Vzz_axis": "towards a neighbouring F"}, "Pb": {"Vzz_1e21_V_per_m2": 7.16, "asymmetry": 0.15}, "Cd": {"Vzz_1e21_V_per_m2": 3.54, "asymmetry": 0.18}, "F1": {"Vzz_1e21_V_per_m2": -3.53, "asymmetry": 0.26}, "F2": {"Vzz_1e21_V_per_m2": -3.67, "asymmetry": 0.91}, "F3": {"Vzz_1e21_V_per_m2": 4.38, "asymmetry": 0.62}}}, "ground_state": {"method": "r²SCAN", "program": "dft", "energy_above_hull_meV_per_atom": 47, "magnetic_order": "none"}, "notes_on_the_results": {"notes": ["By Löwdin's projections, Ag's d orbitals hold 9.96 electrons, and dxy + dx²−y² − (dxz + dyz)/2 − dz² is +0.01, with z along the axis of Vzz. These counts move charge from anions to cations, so they compare only between sites with like neighbours, and to about 0.03 electron. A positive imbalance makes Vzz more positive, but uneven p orbitals, which aren't counted, often outweigh it.", "Where the asymmetry is near 1, Vzz's sign and axis say little."]}, "run_times": {"this_property": ["r²SCAN single point with electric field gradients (20 atoms, 120 k-points): 7 s on 16 vCPUs (AMD EPYC).", "r²SCAN single point (20 atoms, 120 k-points): 8 s on 16 vCPUs (AMD EPYC).", "Together these used 4.0 vCPU-minutes."]}}